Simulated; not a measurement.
{"formula": "Cs3La2NpS6", "space_group": "C2/m", "property": "electric field gradients and quadrupole couplings", "method": {"name": "r²SCAN+rVV10", "program": "dft", "known_error": "In our tests on 74 crystals, none a known magnet or with a U, 83 quadrupole couplings lay typically 10% from the measured ones, but small ones can be far off, and in four salts with nearly degenerate d orbitals Fe's Mössbauer splittings were mostly 1.6 to 3 times too large."}, "notes": ["The gradients are for atoms at rest. Vzz is the tensor's principal value of largest size. A coupling is the size of eQVzz/h, for the isotope's tabulated quadrupole moment Q (Stone, IAEA, INDC(NDS)-0833, 2021). A site's number counts its element's sites in the structure's order.", "Spin–orbit coupling is left out, which can move the gradients at and beside Np. In our tests it moved some heavy elements' by next to nothing, and Bi's in Bi₂Se₃ by over half.", "The gradients are those of the magnetic state, whose order, uneven filling of the orbitals or slight distortion can give a site a gradient or an asymmetry that the structure's symmetry forbids. Where it makes a site's atoms differ, the largest is given. An NQR line leaves out the hyperfine field of that order, which would split it.", "The remaining notes are on the crystal's structure and ground state.", "A partly filled 5f shell has several states in r²SCAN, and a calculation can end in one that is up to 0.1 eV per atom above the lowest, with another gap and another ranking of the magnetic orders.", "The ground state's moments on neptunium are the spins alone, without the orbital moments that spin–orbit coupling brings. The real moments on neptunium, and their order, may be quite different, or they may vanish.", "r²SCAN puts the filled 5f levels of neptunium too high and the empty ones too low, so the real gap may be much wider than r²SCAN's.", "With spin–orbit coupling a gap in r²SCAN+rVV10 is usually too narrow, so it needn't be nearer the real one than the gap without.", "r²SCAN+rVV10 can choose the wrong magnetic order, or give one to a crystal that really has none."], "caution": "The crystal's structure or ground state is in some doubt; see the notes after the results.", "values": {"sites": {"Cs1": {"Vzz_1e21_V_per_m2": -14.4, "asymmetry": 0.0, "isotope": "133Cs", "quadrupole_coupling_size_MHz": 1.19, "highest_NQR_line_MHz": 0.256}, "Cs2": {"Vzz_1e21_V_per_m2": -14.3, "asymmetry": 0.01, "isotope": "133Cs", "quadrupole_coupling_size_MHz": 1.19, "highest_NQR_line_MHz": 0.254}, "La": {"Vzz_1e21_V_per_m2": 6.81, "asymmetry": 0.07, "Vzz_axis": "at 58° to its shortest bond (to S)", "isotope": "139La", "quadrupole_coupling_size_MHz": 33.9, "highest_NQR_line_MHz": 7.27}, "Np": {"Vzz_1e21_V_per_m2": null}, "S1": {"Vzz_1e21_V_per_m2": 0.59, "asymmetry": 0.51, "isotope": "33S", "quadrupole_coupling_size_MHz": 0.989, "highest_NQR_line_MHz": 0.516}, "S2": {"Vzz_1e21_V_per_m2": 0.57, "asymmetry": 0.45, "isotope": "33S", "quadrupole_coupling_size_MHz": 0.958, "highest_NQR_line_MHz": 0.495}}}, "structure": {"cell": {"a": 7.393, "b": 12.809, "c": 8.403, "beta": 107.02}, "sites": [["Cs", "2a", 0, 0, 0], ["Cs", "4g", 0, 0.3321, 0], ["La", "4h", 0, 0.1661, 0.5], ["Np", "2d", 0, 0.5, 0.5], ["S", "4i", 0.236, 0, 0.689], ["S", "8j", 0.2265, 0.3366, 0.688]], "relaxed_in": "r²SCAN+rVV10", "starting_structure": "a calculated one from the Alexandria database"}, "ground_state": {"method": "r²SCAN+rVV10", "program": "dft", "energy_above_hull_meV_per_atom": 2, "magnetic_order": "antiferromagnetic", "kind_of_order_is_decided_in_this_method": false}, "notes_on_the_results": {"notes": ["In 10²¹ V/m², Vzz comes out as +16.6 (asymmetry 0.02) at Np. That isn't given as a value, since the f shell may be partly filled, and this calculation can't be relied on for which of its orbitals are filled.", "The remaining notes are on the crystal's structure and ground state.", "The magnetic order is undecided, since the orders that were compared may have ended in different structures or states."]}, "run_times": {"this_property": ["r²SCAN+rVV10 single point with electric field gradients (24 atoms, 64 k-points, spin-polarised): 23 min on 16 vCPUs (Intel Xeon)."]}}